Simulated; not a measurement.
{"formula": "ScZr4Pt5Sn5", "space_group": "R3m", "property": "electric field gradients and quadrupole couplings", "method": {"name": "r²SCAN", "program": "dft", "known_error": "These runs use's own PAW data, which differ from the ground state's."}, "notes": ["The gradients are for atoms at rest. Vzz is the tensor's principal value of largest size. A coupling is the size of eQVzz/h, for the isotope's tabulated quadrupole moment Q (Stone, IAEA, INDC(NDS)-0833, 2021). A site's number counts its element's sites in the structure's order.", "Spin–orbit coupling is left out, which can move the gradients at and beside Pt and Sn. In our tests it moved some heavy elements' by next to nothing, and Bi's in Bi₂Se₃ by over half."], "caution": "Some of these results are doubtful; see the notes after them.", "structure": {"cell": {"a": 4.509, "c": 55.308}, "sites": [["Sc", "3a", 0, 0, 0], ["Zr", "3a", 0, 0, 0.1993], ["Zr", "3a", 0, 0, 0.3992], ["Zr", "3a", 0, 0, 0.5991], ["Zr", "3a", 0, 0, 0.7993], ["Pt", "3a", 0, 0, 0.05], ["Pt", "3a", 0, 0, 0.2493], ["Pt", "3a", 0, 0, 0.4496], ["Pt", "3a", 0, 0, 0.6487], ["Pt", "3a", 0, 0, 0.8493], ["Sn", "3a", 0, 0, 0.0996], ["Sn", "3a", 0, 0, 0.2995], ["Sn", "3a", 0, 0, 0.4994], ["Sn", "3a", 0, 0, 0.699], ["Sn", "3a", 0, 0, 0.8993]], "relaxed_in": "r²SCAN", "starting_structure": "a guess, made by putting other elements into another crystal's structure, and relaxing or resizing it with learned potentials"}, "values": {"sites": {"Sc": {"Vzz_1e21_V_per_m2": -0.59, "asymmetry": 0.0, "isotope": "45Sc", "quadrupole_coupling_size_MHz": 3.13, "highest_NQR_line_MHz": 0.67}, "Zr1": {"Vzz_1e21_V_per_m2": 0.03}, "Zr2": {"Vzz_1e21_V_per_m2": 0.77, "asymmetry": 0.0, "isotope": "91Zr", "quadrupole_coupling_size_MHz": 3.3, "highest_NQR_line_MHz": 0.989}, "Zr3": {"Vzz_1e21_V_per_m2": -0.07, "asymmetry": 0.0, "isotope": "91Zr", "quadrupole_coupling_size_MHz": 0.291, "highest_NQR_line_MHz": 0.087}, "Zr4": {"Vzz_1e21_V_per_m2": 0.41, "asymmetry": 0.0, "isotope": "91Zr", "quadrupole_coupling_size_MHz": 1.73, "highest_NQR_line_MHz": 0.52}, "Pt1": {"Vzz_1e21_V_per_m2": 2.25, "asymmetry": 0.0, "Vzz_axis": "along c (along its bonds to Sc and Sn)"}, "Pt2": {"Vzz_1e21_V_per_m2": -0.2, "asymmetry": 0.0, "Vzz_axis": "along c (along its bonds to Sn and Zr)"}, "Pt3": {"Vzz_1e21_V_per_m2": 2.22, "asymmetry": 0.0, "Vzz_axis": "along c (along its bonds to Sn and Zr)"}, "Pt4": {"Vzz_1e21_V_per_m2": -9.21, "asymmetry": 0.0, "Vzz_axis": "along c (along its bonds to Sn and Zr)"}, "Pt5": {"Vzz_1e21_V_per_m2": 1.26, "asymmetry": 0.0, "Vzz_axis": "along c (along its bonds to Sn and Zr)"}, "Sn1": {"Vzz_1e21_V_per_m2": -0.04}, "Sn2": {"Vzz_1e21_V_per_m2": -1.17, "asymmetry": 0.0}, "Sn3": {"Vzz_1e21_V_per_m2": 0.25, "asymmetry": 0.0}, "Sn4": {"Vzz_1e21_V_per_m2": -2.13, "asymmetry": 0.0}, "Sn5": {"Vzz_1e21_V_per_m2": 0.62, "asymmetry": 0.0}}}, "ground_state": {"method": "r²SCAN", "program": "dft", "energy_above_hull_meV_per_atom": 5, "magnetic_order": "none"}, "notes_on_the_results": {"notes": ["By Löwdin's projections in the DFT code, Pt1's d orbitals hold 8.93 electrons, and dxy + dx²−y² − (dxz + dyz)/2 − dz² is −0.05, with z along the axis of Vzz; Pt3's d orbitals hold 8.91 electrons, and dxy + dx²−y² − (dxz + dyz)/2 − dz² is −0.01, with z along the axis of Vzz; Pt4's d orbitals hold 9.01 electrons, and dxy + dx²−y² − (dxz + dyz)/2 − dz² is +0.05, with z along the axis of Vzz. These counts move charge from anions to cations, so they compare only between sites with like neighbours, and to about 0.03 electron. A positive imbalance makes Vzz more positive, but uneven p orbitals, which aren't counted, often outweigh it.", "The gradient at Pt1, Pt2, Pt3, Pt4 and Pt5 is what is left of large parts that cancel.", "At Sc, Zr1, Zr2, Zr3, Zr4, Sn1, Sn2, Sn3, Sn4 and Sn5, a coarser mesh of k-points may change the gradient by up to a quarter, or by 0.04 × 10²¹ V/m² where it is small.", "We haven't compared a gradient at Pt1, Pt2, Pt3, Pt4 and Pt5 with measurement, so the known error doesn't cover it.", "At Zr1 the asymmetry comes out as 0.00, and 91Zr's coupling and highest NQR line as 0.148 and 0.044 MHz. Only Vzz is given as a value, and it shows only that the gradient is near zero, since in a metal so small a one may be mostly the k-mesh's noise.", "At Sn1 the asymmetry comes out as 0.00. Only Vzz is given as a value, and it shows only that the gradient is near zero, since in a metal so small a one may be mostly the k-mesh's noise.", "The remaining notes are on the crystal's structure and ground state.", "The ground state's Fermi level lies about 0.5 eV below a gap of about 0.7 eV, with 1 hole between them for every 15 atoms."]}, "run_times": {"this_property": ["r²SCAN single point with electric field gradients (15 atoms, 675 k-points): 5.0 min on 4 vCPUs (Intel Xeon).", "r²SCAN single point with electric field gradients on a coarser k-mesh as a check (15 atoms, 361 k-points): 2.7 min on 4 vCPUs (Intel Xeon).", "r²SCAN single point (15 atoms, 361 k-points): 35 s on 16 vCPUs (AMD EPYC).", "Together these used 40 vCPU-minutes."]}}